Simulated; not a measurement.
{"formula": "V2RhIr9", "space_group": "P4/mmm", "property": "relaxed structure and formation energy", "method": {"name": "r²SCAN", "program": "dft", "known_error": "On alloys and other crystals with few anions or none in our tests, it missed measured formation enthalpies by 0.05 eV per atom and volumes by 1.5% on average. Its competing phases and elements may have used any of our builds. Put on one zero, their energies agreed within 0.13 meV per atom in nine of ten, but about one magnetic run in fifty ended in another state."}, "notes": ["A learned potential took the relaxation's first steps, and DFT finished it. No distortion of lower symmetry was looked for, except any that an order of spins or orbitals brings, so the crystal may be unstable against one.", "The values with spin–orbit coupling rest on a further run, with no atom moved. All the others leave it out.", "The hull is built from a list of measured and predicted phases of these elements, in the same method. Most of those were relaxed by a learned potential and then loosely by DFT, which in a few left the potential's cell as it was.", "In our tests the cohesive energies of 22 transition metals missed by 0.4 eV per atom on average, and a compound carries its elements' errors in proportion.", "The states at the Fermi level are averaged over about 0.1 eV.", "A label such as Ir1 counts that element's sites, in the structure's order.", "The formation energy is relative to bcc V, fcc Rh and fcc Ir.", "Our list of phases has no other structure of this formula, so none was compared."], "structure": {"cell": {"a": 3.818, "c": 11.455}, "sites": [["V", "2g", 0, 0, 0.3316], ["Rh", "1a", 0, 0, 0], ["Ir", "1c", 0.5, 0.5, 0], ["Ir", "2e", 0, 0.5, 0.5], ["Ir", "2h", 0.5, 0.5, 0.3349], ["Ir", "4i", 0, 0.5, 0.1705]], "relaxed_in": "r²SCAN", "before_relaxation": {"source": "a calculated one from the Alexandria database", "space_group": "P4/mmm", "cell": {"a": 3.85, "c": 11.532}, "sites": [["V", "2g", 0, 0, 0.332], ["Rh", "1a", 0, 0, 0], ["Ir", "1c", 0.5, 0.5, 0], ["Ir", "2e", 0, 0.5, 0.5], ["Ir", "2h", 0.5, 0.5, 0.3345], ["Ir", "4i", 0, 0.5, 0.1704]]}}, "values": {"formation_energy_eV_per_atom": -0.351, "energy_above_hull_meV_per_atom": 25, "cohesive_energy_eV_per_atom": 6.93, "band_gap_eV": 0.0, "states_at_fermi_level_per_eV_per_atom": 0.79, "unenhanced_sommerfeld_coefficient_mJ_per_K2_per_mol_of_atoms": 1.85, "density_g_per_cm3": 19.24, "volume_Å3_per_atom": 13.91, "magnetic_order": "none", "formation_energy_with_spin_orbit_eV_per_atom": -0.356, "band_gap_with_spin_orbit_eV": 0.0, "states_at_fermi_level_with_spin_orbit_per_eV_per_atom": 0.75, "dimensions_of_bonding": 3, "is_polar": false, "nearest_neighbours_Å": {"V–Ir": 2.65, "Ir–Ir": 2.68, "Rh–Ir": 2.7}, "neighbours": {"V": "12 Ir (4 at 2.65, 4 at 2.70 and 4 at 2.71 Å) [cuboctahedron]", "Rh": "12 Ir (4 at 2.70 and 8 at 2.73 Å) [cuboctahedron]", "Ir1": "4 Rh at 2.70 Å and 8 Ir at 2.73 Å [cuboctahedron]", "Ir2": "8 Ir (4 at 2.69 and 4 at 2.70 Å) and 4 V at 2.71 Å [cuboctahedron]", "Ir3": "8 Ir (4 at 2.68 and 4 at 2.69 Å) and 4 V at 2.70 Å [cuboctahedron]", "Ir4": "2 V at 2.65 Å, 8 Ir (2 at 2.68, 4 at 2.70 and 2 at 2.73 Å) and 2 Rh at 2.73 Å [cuboctahedron]"}, "shortest_distances_of_other_pairs_Å": {"V–Rh": 3.8, "V–V": 3.82, "Rh–Rh": 3.82}, "lowest_mixture_of_other_formulas": [{"formula": "VIr3", "space_group": "P6_3/mmc", "share_of_atoms": 0.667, "formation_energy_eV_per_atom": -0.554, "structure_is_from": "the Materials Project"}, {"formula": "RhIr2", "space_group": "Immm", "share_of_atoms": 0.208, "formation_energy_eV_per_atom": -0.027, "structure_is_from": "Alexandria"}, {"formula": "RhIr8", "space_group": "I4/mmm", "share_of_atoms": 0.125, "formation_energy_eV_per_atom": -0.012, "structure_is_from": "Alexandria"}], "energy_above_that_mixture_meV_per_atom": 25}, "notes_on_the_results": {"notes": ["The VIr₃ in the mixture lies 19 meV per atom below a measured form, which is in space group Pm-3m (COD 1538096).", "No lower state came from starting with parallel or opposed spins."]}, "run_times": {"relaxation_and_ground_state": ["The learned potential PET-OMat, first guess at the structure, which DFT may not use (12 atoms): 9 s on 4 vCPUs (AMD EPYC).", "r²SCAN single point, 18 runs (12 atoms): from 9 s (200 k-points, light settings) to 2.0 min (243 k-points, spin-polarised, light settings) on 4 vCPUs, summing to 11 min.", "r²SCAN single point, 3 runs (24 atoms, spin-polarised, light settings): from 12 s (100 k-points) to 22 s (128 k-points) on 16 vCPUs (AMD EPYC), summing to 47 s.", "r²SCAN relaxation (12 atoms, 256 k-points, 5 steps): 8 s on 16 vCPUs (AMD EPYC).", "r²SCAN single point with band energies (12 atoms, 256 k-points, bands at 126 k-points): 11 s on 16 vCPUs (AMD EPYC).", "r²SCAN single point with density of states (12 atoms, 128 k-points, 1,024-point k-mesh for the density of states): 25 s on 4 vCPUs (Intel Xeon).", "r²SCAN+SOC single point with density of states (12 atoms, 128 k-points, 1,024-point k-mesh for the density of states): 56 s on 16 vCPUs (Intel Xeon).", "Together these used 80 vCPU-minutes."]}}